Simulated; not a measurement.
{"formula": "Mg4Zn5", "space_group": "I4/mmm", "property": "orbital make-up of the electronic states", "method": {"name": "r²SCAN, with Löwdin's projections of the states", "program": "our DFT code", "known_error": "In our tests on 61 crystals, our DFT code and VASP agreed within 0.05 eV on a centre and 1 point on a share nine times in ten, but another choice of orbitals often changes a share by 10 to 60% of itself, and typically moves a centre by 0.1 eV, or by 0.3 for an early metal's d and 0.7 for a metal's p."}, "notes": ["Our DFT code projects the states on free atoms' orbitals, made orthogonal by Löwdin's method, and our own script averages over energy, so counts and shares are approximate.", "A shell's centre is the mean energy of the middle 80% of its filled states, over all its element's atoms, and its marks are the means around their 10% and 90% points. Its count includes its share of the bonds, so a formally empty shell has one too.", "In our tests against measurement (in arXiv:1505.05245 and arXiv:2007.11150), r²SCAN put the d states of Zn and Cd 1.6 to 3.2 eV too high.", "Energies are from the Fermi level, and states are counted down to −17 eV. A shell may have gaps between its marks, so its centre is a mean and needn't be a level. Weight in a distant band can pull a mark far out, and the centre too.", "Densities of states are of both spins, and are converged to about 5%, except beside narrow peaks and in dips. Those at the Fermi level are averaged over about 0.1 eV, so beside a steep edge they take in its tail."], "caution": "Some of these results are doubtful; see the notes after them.", "structure": {"cell": {"a": 8.658, "c": 4.144}, "sites": [["Mg", "8i", 0.3148, 0, 0], ["Zn", "2a", 0, 0, 0], ["Zn", "8h", 0.3432, 0.3432, 0]], "relaxed_in": "r²SCAN", "starting_structure": "a calculated one from the Alexandria database"}, "values": {"filled_shells": {"Zn 3d": {"electrons_per_atom": 10.0, "centre_eV": -7.67, "lower_mark_eV": -8.1, "upper_mark_eV": -7.3}}, "states_at_the_fermi_level_per_eV_per_atom": 0.29, "mean_states_per_eV_per_atom_in_ranges_from_the_fermi_level": {"−1.5 to 0 eV": 0.31, "−0.3 to 0 eV": 0.31, "0 to 0.3 eV": 0.31, "0 to 1.5 eV": 0.31}, "shares_at_the_fermi_level_percent": {"Zn 3d": 1, "the rest": 99}, "states_at_the_fermi_level_per_eV_per_atom_of_its_element": {"Zn 3d": 0.005}}, "ground_state": {"method": "r²SCAN", "program": "our DFT code", "energy_above_hull_meV_per_atom": 112, "magnetic_order": "none"}, "notes_on_the_results": {"notes": ["Within 1.5 eV of the Fermi level the density of states, per eV and atom and averaged over about 0.1 eV, is highest (0.38) at +1.45 eV. Within 1.5 eV of the Fermi level it is lowest (0.27) at −1.45 eV.", "The rest of the states lies in shells that aren't named, such as most elements' outer s, or in no orbital, as between the atoms. At the Fermi level it is so large that the named shells are a poor description. Most metals' empty p shells aren't projected on, so their neighbours' counts and shares take in part of that weight."]}, "run_times": {"this_property": ["Our DFT code, r²SCAN single point with density of states (9 atoms, 10×10×10 k-mesh, 18×18×18 k-mesh for the density of states): 25 s on 16 vCPUs (AMD EPYC)."]}}